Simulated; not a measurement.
{"material": "amorphous SiO₂/largely crystalline HfO₂ with an oxide layer of 75% P and 25% Ge", "family": "dipole layers between amorphous silica and largely crystalline hafnia", "design": {"dopant": "P", "codopant": "Ge", "share": 25}, "added_cations_1e14_per_cm2": {"Ge": 1.81, "P": 5.44}, "method": "Learned potentials made this structure. NEP89 quenched the two films, and PET-MAD relaxed them, and then, with every mass set to 25 u, melted the middle of the stack at 5000 K, held it at 3200 K for 4.5 ps, cooled it to 1400 K in 9 ps and then to 100 K, and relaxed it. r²SCAN at 500 eV (PAW, Γ point, dipole correction) then relaxed it for up to 12 steps, towards 0.12 eV/Å. Atoms tagged 0 stayed where the potentials put them, and those tagged 2 moved as one body. The undoped stacks' and crystalline oxides' values were calculated beforehand in the DFT code, with the same PAW files. A threshold shift is the vacuum step of a blank, which is the same stack with a layer of HfO₂, less this stack's. In trials with P alone, no chain of bonds joined the silica to the hafnia in 3 of 16 cells. The shift of such a cell is that of two separate faces with the oxide between them, and not of a bonded gate stack.", "check_against_measurements": "This method missed its check: for six elements, differences between mean shifts were 0.32 V off, where 0.25 was allowed and predicting no change gives 0.44. That supports a large change's direction, and not its size. The other quantities are unchecked. No measured shift was compared for Ge. No measured shift was compared for P.", "limits": "There is no silicon channel, gate metal or fixed charge, and the layer was put at the interface by hand. The potentials have no explicit long-range electrostatics. PET-MAD's energies favour large dipoles more than r²SCAN's do, so it probably exaggerates differences between layers. The slab's free faces can set its gap. The melt's height is fixed by an assumed volume for each oxide, which the added thickness mostly repeats.", "note": "This is one small glass. Its step scatters from glass to glass by 0.6 to 1.2 V, depending on the layer, so only the mean of many is a prediction. A state's shares are as the DFT code divides it among the atoms, and another division would give other shares.", "zero_of_the_shifts": "The blank only adds HfO₂ to HfO₂, which should shift nothing, yet its vacuum step lies 0.26 ± 0.05 V from that of the stack with no layer, for an unknown cause. So the zero of these shifts is unsure by about that much, and those from the blank were mostly more negative than the measured ones. This layer's mean shift is negative from the blank and positive from the stack with no layer, so the calculation doesn't show which way it moves a threshold.", "threshold_shift_of_all_cells_V": {"mean": -0.185, "standard_error": 0.107, "cells": 119, "mean_from_the_stack_with_no_layer": 0.08}, "r2SCAN": {"vacuum_step_hafnia_less_silica_eV": -0.378, "slab_gap_eV": 3.76, "highest_filled_state_shares": {"Si": 0.02, "O": 0.48, "Hf": 0.0, "Ge": 0.49, "P": 0.01}, "lowest_empty_state_shares": {"Si": 0.0, "O": 0.39, "Hf": 0.56, "Ge": 0.02, "P": 0.03}, "threshold_shift_V": -0.995, "largest_force_left_eV_per_angstrom": 0.076, "dopants": {"Ge": {"effective_coordination_number": 3.35, "oxygen_bond_angstrom": 1.828, "share_of_its_oxygens_on_Si": 0.43, "share_of_its_oxygens_on_Hf": 0.14}, "P": {"effective_coordination_number": 3.94, "oxygen_bond_angstrom": 1.54, "share_of_its_oxygens_on_Si": 0.17, "share_of_its_oxygens_on_Hf": 0.65}}, "Si_O_Si_bridges": 43, "oxygens_on_one_Si": 10, "O_O_bonds": 1}, "structure_from_the_learned_potentials": {"cell_angstrom": [10.5, 10.5, 30.0], "elements": "Si Si Si O Si O Si O O O O Si Si Si Si O O Si O Si Si O O Si O Si O O Si O O Si O Si O Si Si O Si Si Si O O O O O O O O Si O O O O Si O O O O O O O O O O O O O O O O O O Hf Hf O O O O O O O O O Hf O O O O O O O O Hf O O O Hf O Hf O O Hf O Hf Hf Hf O O O Hf O O Hf Hf O O Hf O O Hf Hf O O O Hf Hf O O Hf Hf O Hf O O O O Hf Hf O O Hf O O O O O Ge Ge O P P O P O O O P O O O O P O O O O O O P O", "tags": "101111000111011101011101101001101000010001110000010101001001000001010111211112112111222122212111221211221122222222112222112121111211212112121221111111111111111111111111111", "positions_angstrom": [[3.071, 6.734, 11.646], [4.583, 10.281, 6.169], [5.698, 5.908, 11.053], [9.865, 2.965, 16.579], [10.239, 0.376, 10.646], [8.221, 3.933, 10.15], [7.96, 3.932, 8.555], [3.571, 0.845, 5.411], [2.392, 4.998, 7.673], [3.182, 2.794, 11.144], [5.933, 6.824, 9.738], [8.458, 5.121, 11.222], [2.43, 1.911, 5.928], [2.36, 1.409, 11.065], [4.737, 2.953, 10.553], [3.048, 0.59, 9.854], [4.439, 0.126, 7.772], [2.055, 5.136, 14.205], [9.932, 1.533, 7.427], [9.817, 3.706, 13.698], [9.061, 0.647, 13.379], [2.672, 8.262, 12.156], [4.771, 2.489, 8.95], [3.262, 9.6, 12.771], [5.038, 4.525, 10.571], [3.667, 1.329, 8.574], [2.862, 6.538, 10.026], [2.744, 3.464, 5.5], [8.448, 7.494, 6.726], [9.158, 5.414, 16.914], [2.468, 0.418, 12.345], [3.612, 7.319, 6.456], [1.456, 6.426, 15.011], [7.721, 10.218, 5.988], [0.664, 5.128, 5.807], [2.115, 6.365, 8.505], [6.062, 6.389, 8.195], [9.751, 2.099, 13.612], [2.249, 4.91, 6.048], [8.604, 1.15, 8.281], [9.87, 1.815, 5.824], [4.656, 6.685, 11.991], [10.291, 8.458, 10.482], [0.538, 9.598, 9.936], [9.361, 3.34, 5.486], [0.924, 1.578, 5.359], [7.606, 2.42, 8.096], [9.434, 7.773, 8.004], [8.337, 8.736, 5.686], [9.936, 7.242, 9.426], [4.711, 6.505, 7.334], [5.713, 2.081, 11.478], [7.852, 10.403, 7.6], [7.484, 0.801, 13.226], [9.651, 4.77, 6.23], [9.295, 4.494, 7.802], [0.618, 6.253, 9.034], [6.132, 10.405, 5.642], [3.072, 6.178, 5.4], [9.414, 4.526, 12.366], [4.128, 8.732, 5.87], [7.008, 7.414, 7.42], [8.808, 6.131, 5.896], [6.715, 4.896, 8.184], [2.352, 7.602, 7.466], [0.794, 1.613, 10.741], [8.712, 0.802, 5.244], [2.387, 5.673, 12.679], [2.51, 1.845, 7.555], [8.958, 0.845, 9.805], [7.055, 5.606, 11.876], [0.824, 4.089, 14.072], [8.628, 1.738, 24.682], [3.254, 7.066, 20.723], [8.524, 0.008, 20.501], [7.265, 5.293, 20.996], [6.085, 7.027, 16.505], [8.598, 3.489, 22.728], [7.438, 9.137, 17.086], [3.852, 0.538, 19.453], [0.943, 8.724, 24.756], [3.675, 7.584, 16.206], [7.102, 6.406, 18.811], [9.795, 5.384, 20.927], [4.752, 5.226, 23.212], [8.631, 8.73, 24.692], [8.595, 10.477, 22.736], [1.75, 4.344, 17.724], [5.872, 3.48, 22.916], [3.382, 1.731, 24.694], [8.601, 6.988, 22.727], [9.989, 3.6, 19.107], [0.628, 6.983, 22.927], [6.54, 1.947, 18.238], [4.986, 3.306, 18.238], [10.058, 10.31, 19.176], [3.383, 8.721, 24.682], [7.342, 6.979, 24.308], [6.931, 3.258, 19.758], [10.008, 5.234, 23.214], [1.818, 5.893, 20.074], [1.331, 7.262, 17.797], [7.336, 3.484, 24.308], [3.349, 6.96, 22.734], [8.304, 7.005, 20.621], [5.392, 9.595, 19.628], [10.008, 8.729, 23.225], [3.342, 10.483, 22.738], [3.343, 3.471, 22.728], [3.381, 5.217, 24.688], [10.008, 1.732, 23.22], [0.941, 1.732, 24.751], [0.938, 5.232, 24.746], [7.339, 10.481, 24.316], [8.104, 7.19, 17.297], [9.554, 7.155, 18.899], [0.62, 3.482, 22.93], [2.093, 10.478, 24.326], [6.192, 8.727, 24.74], [0.621, 10.479, 22.942], [8.672, 3.643, 20.677], [5.847, 4.923, 19.486], [6.187, 5.23, 24.738], [4.663, 8.576, 21.11], [8.628, 5.238, 24.679], [10.277, 1.702, 18.196], [3.373, 3.687, 17.006], [1.559, 1.602, 19.208], [6.511, 0.696, 20.016], [2.091, 6.974, 24.319], [0.637, 8.678, 19.306], [7.271, 8.775, 20.151], [4.751, 1.731, 23.218], [2.003, 8.587, 20.609], [6.189, 1.737, 24.741], [9.43, 1.763, 21.134], [9.712, 8.675, 21.048], [4.759, 8.725, 23.216], [0.455, 5.378, 18.851], [5.867, 10.481, 22.932], [5.493, 0.027, 17.578], [2.092, 3.478, 24.317], [5.874, 6.976, 22.918], [4.569, 5.448, 20.867], [5.902, 9.639, 15.171], [7.204, 1.063, 16.276], [4.39, 5.615, 17.708], [6.485, 2.407, 13.134], [1.875, 7.602, 16.197], [8.973, 6.412, 10.405], [8.762, 3.987, 16.382], [6.574, 10.223, 16.512], [9.648, 8.327, 16.362], [2.658, 0.764, 18.522], [3.036, 1.641, 17.264], [4.66, 7.895, 18.51], [2.063, 9.895, 18.131], [4.734, 7.036, 17.218], [9.485, 10.0, 14.515], [1.232, 9.09, 15.419], [8.698, 4.201, 14.826], [9.764, 10.465, 12.107], [4.934, 10.4, 14.175], [3.197, 4.409, 15.111], [3.489, 9.821, 14.441], [7.432, 3.611, 17.0], [8.412, 1.434, 18.71], [4.964, 9.823, 12.704], [5.061, 1.38, 14.291], [10.281, 9.588, 15.776], [10.388, 0.324, 16.622]]}, "structure_after_r2SCAN": {"cell_angstrom": [10.5, 10.5, 30.0], "elements": "Si Si Si O Si O Si O O O O Si Si Si Si O O Si O Si Si O O Si O Si O O Si O O Si O Si O Si Si O Si Si Si O O O O O O O O Si O O O O Si O O O O O O O O O O O O O O O O O O Hf Hf O O O O O O O O O Hf O O O O O O O O Hf O O O Hf O Hf O O Hf O Hf Hf Hf O O O Hf O O Hf Hf O O Hf O O Hf Hf O O O Hf Hf O O Hf Hf O Hf O O O O Hf Hf O O Hf O O O O O Ge Ge O P P O P O O O P O O O O P O O O O O O P O", "tags": "101111000111011101011101101001101000010001110000010101001001000001010111211112112111222122212111221211221122222222112222112121111211212112121221111111111111111111111111111", "positions_angstrom": [[3.024, 6.811, 11.622], [4.583, 10.281, 6.169], [5.636, 5.948, 11.037], [9.656, 3.347, 16.538], [10.19, 0.437, 10.662], [8.205, 3.943, 10.149], [7.96, 3.932, 8.555], [3.571, 0.845, 5.411], [2.392, 4.998, 7.673], [3.121, 2.847, 11.078], [5.901, 6.858, 9.724], [8.409, 5.17, 11.186], [2.43, 1.911, 5.928], [2.296, 1.468, 11.004], [4.686, 3.009, 10.526], [3.028, 0.605, 9.849], [4.439, 0.126, 7.772], [1.916, 5.392, 14.205], [9.932, 1.533, 7.427], [9.719, 3.912, 13.708], [8.958, 0.855, 13.365], [2.631, 8.351, 12.086], [4.771, 2.489, 8.95], [3.171, 9.697, 12.719], [4.963, 4.584, 10.522], [3.667, 1.329, 8.574], [2.864, 6.576, 10.004], [2.744, 3.464, 5.5], [8.448, 7.494, 6.726], [8.919, 5.791, 16.788], [2.343, 0.496, 12.294], [3.612, 7.319, 6.456], [1.323, 6.735, 14.926], [7.721, 10.218, 5.988], [0.664, 5.128, 5.807], [2.115, 6.365, 8.505], [6.062, 6.389, 8.195], [9.644, 2.305, 13.624], [2.249, 4.91, 6.048], [8.604, 1.15, 8.281], [9.87, 1.815, 5.824], [4.603, 6.721, 11.988], [10.241, 8.484, 10.504], [0.494, 9.635, 9.992], [9.361, 3.34, 5.486], [0.924, 1.578, 5.359], [7.606, 2.42, 8.096], [9.434, 7.773, 8.004], [8.337, 8.736, 5.686], [9.928, 7.265, 9.43], [4.711, 6.505, 7.334], [5.658, 2.17, 11.466], [7.852, 10.403, 7.6], [7.389, 0.99, 13.166], [9.651, 4.77, 6.23], [9.295, 4.494, 7.802], [0.618, 6.275, 9.051], [6.132, 10.405, 5.642], [3.072, 6.178, 5.4], [9.414, 4.659, 12.314], [4.128, 8.732, 5.87], [7.008, 7.414, 7.42], [8.808, 6.131, 5.896], [6.715, 4.896, 8.184], [2.352, 7.602, 7.466], [0.743, 1.673, 10.628], [8.712, 0.802, 5.244], [2.267, 5.806, 12.647], [2.51, 1.845, 7.555], [8.9, 0.843, 9.81], [7.0, 5.626, 11.836], [0.699, 4.324, 14.142], [8.359, 2.213, 24.63], [3.037, 7.515, 20.678], [8.304, 0.445, 20.446], [7.031, 5.716, 20.97], [5.914, 7.4, 16.468], [8.329, 3.964, 22.675], [7.305, 9.523, 17.027], [3.668, 0.937, 19.351], [0.674, 9.199, 24.703], [3.499, 7.89, 16.142], [6.908, 6.795, 18.776], [9.568, 5.838, 20.88], [4.483, 5.702, 23.16], [8.362, 9.206, 24.639], [8.326, 10.953, 22.683], [1.558, 4.748, 17.68], [5.603, 3.955, 22.863], [3.113, 2.206, 24.642], [8.332, 7.464, 22.674], [9.792, 4.011, 19.065], [0.359, 7.458, 22.874], [6.354, 2.358, 18.162], [4.774, 3.676, 18.249], [9.892, 10.764, 19.168], [3.115, 9.197, 24.63], [7.073, 7.455, 24.256], [6.798, 3.693, 19.635], [9.739, 5.71, 23.161], [1.609, 6.309, 20.058], [1.157, 7.617, 17.746], [7.068, 3.959, 24.256], [3.08, 7.435, 22.682], [8.081, 7.435, 20.578], [5.196, 10.009, 19.559], [9.739, 9.205, 23.173], [3.074, 10.958, 22.685], [3.074, 3.946, 22.676], [3.113, 5.693, 24.636], [9.74, 2.207, 23.168], [0.672, 2.208, 24.698], [0.67, 5.708, 24.694], [7.07, 10.957, 24.264], [7.925, 7.556, 17.264], [9.353, 7.544, 18.854], [0.351, 3.957, 22.877], [1.824, 10.953, 24.273], [5.924, 9.203, 24.687], [0.352, 10.955, 22.89], [8.47, 4.096, 20.638], [5.64, 5.328, 19.468], [5.918, 5.706, 24.685], [4.426, 9.038, 21.047], [8.36, 5.714, 24.627], [10.086, 2.116, 18.167], [3.184, 4.06, 17.009], [1.399, 2.028, 19.132], [6.305, 1.124, 19.948], [1.822, 7.449, 24.267], [0.416, 9.1, 19.233], [7.061, 9.193, 20.051], [4.482, 2.207, 23.166], [1.766, 9.012, 20.536], [5.92, 2.212, 24.689], [9.185, 2.211, 21.064], [9.466, 9.117, 20.988], [4.491, 9.201, 23.163], [0.272, 5.789, 18.829], [5.598, 10.956, 22.879], [5.334, 0.396, 17.486], [1.823, 3.953, 24.264], [5.605, 7.452, 22.865], [4.347, 5.902, 20.822], [5.796, 9.914, 15.116], [7.029, 1.429, 16.157], [4.228, 5.994, 17.692], [6.379, 2.567, 13.119], [1.705, 7.911, 16.137], [8.902, 6.446, 10.341], [8.549, 4.35, 16.288], [6.43, 10.59, 16.443], [9.54, 8.692, 16.446], [2.465, 1.157, 18.439], [2.845, 2.015, 17.17], [4.476, 8.303, 18.437], [1.854, 10.293, 18.07], [4.562, 7.408, 17.176], [9.3, 10.246, 14.537], [1.076, 9.414, 15.378], [8.544, 4.495, 14.721], [9.721, 10.632, 12.146], [4.809, 10.578, 14.094], [3.083, 4.721, 15.106], [3.38, 9.971, 14.376], [7.204, 3.979, 16.868], [8.21, 1.8, 18.602], [4.862, 9.945, 12.645], [4.88, 1.564, 14.14], [10.147, 9.93, 15.792], [10.247, 0.703, 16.576]]}, "run_times": ["melt and quench of 2 cells with the learned potential PET-MAD, 64 runs (171 atoms): 2,592 to 8,457 s each on 4 vCPUs (AMD EPYC, Intel Xeon).", "r²SCAN relaxation, 127 runs (171 atoms): 116 to 1,870 s each on 16 vCPUs (AMD EPYC, Intel Xeon).", "HSE06 single point, 4 runs (171 atoms): 499 to 594 s each on 16 vCPUs (AMD EPYC)."]}